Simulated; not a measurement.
{"formula": "BaY4Si5O17", "space_group": "P2_1/m", "property": "point defect", "of": {"defect": "Mg on Y's site", "site": ["Y", "4f", 0.3523, 0.6584, 0.0185]}, "method": {"name": "HSE06 supercell at one k-point, with the atoms held where r²SCAN left them after a search in PBEsol, and corrected for its size", "program": "VASP 6.6.1, with our DFT code for the band gap and the permittivities, and pydefect 0.10.1 for the correction", "known_error": "Only two deep acceptors' levels were checked, which were 0.06 and 0.13 eV deeper than measured."}, "notes": ["Charges from +1 to −1 were calculated, in a supercell of 162 atoms whose images lie 10.0 Å apart. There, at one mean-value k-point, away from Γ, VASP relaxed eleven defect structures with PBEsol, and then, with r²SCAN, the best at each charge that the defect held. A relaxation stops, often at its first step in the second functional, once it is predicted to gain under 4 meV more in the first or 8 meV in the second, and that gain is counted. One that runs out of steps may have up to 50 meV left. The size correction (after Kumagai and Oba) uses a static permittivity of 8.8 to 10.8 by axis. Of two sites it is on the one that is lowest at a charge of −1, by 0.05 eV in PBEsol. Its other charges were started only there, and on another site its levels may differ.", "The remaining notes are on the crystal's structure and ground state.", "The gap in r²SCAN is typically 20 to 30% too narrow, by our tests."], "caution": "Some of these results are doubtful; see the notes after them.", "values": {"stable_charges": null, "transition_levels": null}, "structure": {"cell": {"a": 5.542, "b": 19.794, "c": 6.881, "beta": 106.65}, "sites": [["Ba", "2e", 0.2433, 0.25, 0.3107], ["Y", "4f", 0.3011, 0.0389, 0.6182], ["Y", "4f", 0.3523, 0.6584, 0.0185], ["Si", "2e", 0.0644, 0.25, 0.7807], ["Si", "4f", 0.1968, 0.0608, 0.0956], ["Si", "4f", 0.2284, 0.6358, 0.4927], ["O", "2a", 0, 0, 0], ["O", "2e", 0.3559, 0.25, 0.9186], ["O", "2e", 0.8665, 0.25, 0.9142], ["O", "4f", 0.0184, 0.1837, 0.6304], ["O", "4f", 0.0437, 0.1284, 0.1151], ["O", "4f", 0.1031, 0.5635, 0.5188], ["O", "4f", 0.3624, 0.6735, 0.703], ["O", "4f", 0.3696, 0.0732, 0.9412], ["O", "4f", 0.3741, 0.0342, 0.3131], ["O", "4f", 0.4194, 0.6295, 0.3516]], "relaxed_in": "r²SCAN", "starting_structure": "a calculated one from the Materials Project"}, "ground_state": {"method": "r²SCAN", "program": "our DFT code", "energy_above_hull_meV_per_atom": 0, "magnetic_order": "none"}, "notes_on_the_results": {"notes": ["VASP then ran HSE06 on three of the defect's structures and on the perfect cell, with the atoms held. Those are the states that were stable in r²SCAN or might become so, and the hybrid hasn't tested any other charge. The valence-band top is the perfect cell's highest level, moved by r²SCAN's step from its k-point to the true top, and the gap of 6.6 eV is HSE06's by our DFT code.", "Its levels in HSE06 aren't settled, since not every run finished soundly.", "Counting from the valence-band top, the study from r²SCAN's energies, in the same gap, has (0/−1) at 1.30 eV.", "These further numbers aren't settled. By HSE06's own states, at 0 and −1, (0/−1) lies 1.16 eV above the valence-band top."]}, "run_times": {"this_property": ["Our DFT code, r²SCAN single point (54 atoms, 12 k-points): 11 s on 16 vCPUs (AMD EPYC).", "Our DFT code, HSE06 single point with band energies (54 atoms, 10 k-points, bands at 2 k-points): 4.4 min on 32 vCPUs (AMD EPYC).", "Our DFT code, r²SCAN single point with band energies (54 atoms, 24 k-points, bands at 4 k-points): 20 s on 16 vCPUs (AMD EPYC).", "Our DFT code, r²SCAN DFPT Γ-point phonons, permittivity and Born charges with their ground state (54 atoms, 12 k-points, further k-points of its own for the field's response): 5.2 min on 16 vCPUs (AMD EPYC).", "pydefect, finite-size charge corrections, 12 runs: 3 to 4 s each on 4 vCPUs, summing to 41 s.", "Its runs, timed or not, include those on the perfect crystal, and the semilocal search for the defect's structures."]}}